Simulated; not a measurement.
{"formula": "Pt5InP", "space_group": "P4/mmm", "property": "dilute substitutional solute", "of": {"solute": "Ca"}, "method": {"name": "r²SCAN supercell, relaxed in a fixed cell and corrected for its strain", "program": "dft", "known_error": "In pure non-magnetic metals, plain r²SCAN missed 22 measured heats of solution by 0.13 eV on average and up to 0.5, 32 changes of volume by 0.6 Å³ and up to 3.8, with transition metals' the worst, and 18 bindings with a vacancy by 0.07 eV and up to 0.2, and all three heats at saturation were 0.3 to 0.7 eV too high; no compound was checked."}, "notes": ["One atom of Ca took the place of one of In or Pt or P in a supercell of 56 atoms that repeats every 10.6 Å, and the atoms were relaxed in the fixed cell. Each of four unlike sites was calculated.", "An element's sites are numbered in the order in which the structure lists them.", "The values leave out spin–orbit coupling."], "structure": {"cell": {"a": 3.963, "c": 7.025}, "sites": [["Pt", "1a", 0, 0, 0], ["Pt", "4i", 0, 0.5, 0.2977], ["In", "1c", 0.5, 0.5, 0], ["P", "1b", 0, 0, 0.5]], "relaxed_in": "r²SCAN", "starting_structure": "a calculated one from the Materials Project"}, "values": {"replaces": "In", "heat_of_solution_from_its_element_eV": -3.13, "chemical_potential_of_the_replaced_atom_for_that_heat_from_its_element_eV": -2.02, "heat_of_solution_at_saturation_eV": 0.47, "change_of_volume_Å3_per_solute_atom": 2.1}, "ground_state": {"method": "r²SCAN", "program": "dft", "energy_above_hull_meV_per_atom": 0, "magnetic_order": "none"}, "notes_on_the_results": {"notes": ["Its heat of solution on In is −3.13 eV, counted from fcc Ca (space group Fm-3m), so dissolving it gives off heat. That is for the growth of the host that favours the solute most, with a chemical potential, counted from the element at 0 K, of −2.02 eV for In, in equilibrium with elemental Pt and solid Pt₅P₂ from the Materials Project. The heat would be −0.31 eV on Pt2, 0.01 eV on Pt1 and 1.70 eV on P, in the growth that favours each. So those differences needn't be site preferences. The Ca prefers the site of In to that of Pt2 by 3.13 eV where the host is grown poorest in In, the site of In to that of Pt2 by 1.79 eV where it is poorest in Pt, and the site of In to that of Pt2 by 2.85 eV where it is poorest in P. At saturation the heat on In is 0.47 eV, with chemical potentials, counted from the elements at 0 K, of −3.06 eV for Ca and −1.48 eV for In, in equilibrium with solid CaPt₃P (structure by analogy), solid Ca₂Pt₈P (structure by analogy) and solid CaPt₈P₂ (structure by analogy). That heat depends on how stable solid CaPt₃P, solid Ca₂Pt₈P and solid CaPt₈P₂ really are, for which only a predicted structure was used. The higher the heat at saturation, the less dissolves.", "With the Ca on In, relaxing moves the nearest atoms: 12 Pt by 0.03 Å outwards on average. The Ca stays on the site, and as nearest neighbours has 12 Pt at 2.84 to 2.90 Å. By the cell's stress and the host's bulk modulus, each atom of Ca would swell the crystal by 2.1 Å³, or 13% of a mean atom's volume. This state has no moments, and no run started with one on the solute.", "On Pt2 the Ca would change the volume by +10.3 Å³, and has 2 P at 2.66 Å, 7 Pt at 2.80 to 2.89 Å and 2 In at 3.03 Å. On Pt1 it would change the volume by +8.7 Å³, and has 8 Pt at 2.88 Å and 4 In at 2.92 Å. On P it would change the volume by +15.9 Å³, and has 8 Pt at 2.61 Å.", "No site between the atoms was calculated. Each cell was relaxed again after the Ca had been pushed 0.3 Å off its place, so that no symmetry could hold it. That gained no more than 0.02 eV. A lower form may still have been missed. Zero-point motion and the entropy of vibrations are left out."]}, "run_times": {"this_property": ["Choice of a supercell: 2 s on 16 vCPUs (AMD EPYC).", "r²SCAN single point, 3 runs (7 atoms, 1,536 k-points): 19 to 25 s each on 4 vCPUs (AMD EPYC), summing to 63 s.", "r²SCAN single point, 8 runs (56 atoms): from 24 s (16 k-points, spin-polarised) to 2.5 min (192 k-points) on 16 vCPUs (AMD EPYC), summing to 7.8 min.", "r²SCAN relaxation in a fixed cell, 12 runs (56 atoms, 16 k-points): from 17 s (5 steps) to 2.1 min (6 steps) on 16 vCPUs (AMD EPYC), summing to 8.8 min.", "Together these used 4.5 vCPU-hours.", "Its runs, timed or not, include those on the perfect crystal, but not any shared ones behind its elements' energies and its competing phases."]}}